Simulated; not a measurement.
{"formula": "Ni8SnAs2", "space_group": "P-1", "property": "plasma frequency and Fermi velocity", "method": {"name": "r²SCAN", "program": "The DFT code and BoltzTraP2 26.3.1", "known_error": "In our tests on 28 metals, its plasma frequencies missed the measured ones by 13% in the median and were mostly too high, most of all in the magnets Fe and FeSn, at 1.7 and 2.6 times the measured."}, "notes": ["BoltzTraP2 interpolated the bands from 6888 irreducible k-points. The sums over the Fermi surface are at 300 K, without spin–orbit coupling. The plasma frequency is Drude's, unscreened. All electrons are taken to have one mean free path λ, which isn't calculated. Correlations that make electrons heavier are left out."], "structure": {"cell": {"a": 4.462, "b": 5.037, "c": 6.773, "alpha": 108.19, "beta": 106.91, "gamma": 97.83}, "sites": [["Ni", "2i", 0.1909, 0.9481, 0.38], ["Ni", "2i", 0.2032, 0.4585, 0.3602], ["Ni", "2i", 0.2697, 0.6024, 0.0233], ["Ni", "2i", 0.375, 0.8745, 0.7596], ["Sn", "1a", 0, 0, 0], ["As", "2i", 0.3008, 0.3595, 0.6814]], "relaxed_in": "r²SCAN", "starting_structure": "a calculated one from the Alexandria database"}, "values": {"plasma_frequency_eV": 3.03, "rms_fermi_velocity_1e5_m_per_s": 2.78, "resistivity_times_mean_free_path_1e-16_ohm_m2": 16.1, "lowest_plasma_frequency_eV": 2.42, "highest_plasma_frequency_eV": 3.69, "resistivity_times_mean_free_path_along_best_axis_1e-16_ohm_m2": 11.2, "resistivity_times_mean_free_path_along_worst_axis_1e-16_ohm_m2": 23.3}, "ground_state": {"method": "r²SCAN", "program": "dft", "energy_above_hull_meV_per_atom": 34, "magnetic_order": "none"}, "notes_on_the_results": {"notes": ["The plasma frequency is 3.69 eV along a, 2.82 at 13° from the normal to the ab plane and 2.42 at 9° from the normal to the ac plane, with a root mean square of 3.03. On their own k-mesh, these sums have 0.55 states per eV and atom at the Fermi level.", "The resistivity times λ is 11.2 × 10⁻¹⁶ Ω m² at 4° from a, 18.4 at 10° from the normal to the ab plane and 23.3 at 12° from b, with a harmonic mean of 16.1."]}, "run_times": {"this_property": ["r²SCAN single point with band energies, 15 runs (11 atoms, 384 k-points): from 22 s (bands at 314 k-points) to 34 s (bands at 984 k-points) on 16 vCPUs (AMD EPYC), summing to 7.2 min.", "BoltzTraP2, band interpolation and Boltzmann transport, 3 runs (11 atoms): from 4 s (7 bands, 314 irreducible k-points) to 21 s (8 bands, 2,341 irreducible k-points) on 4 vCPUs, summing to 31 s.", "BoltzTraP2, band interpolation and Boltzmann transport (11 atoms, 8 bands, 6,888 irreducible k-points): 97 s on 32 vCPUs (AMD EPYC).", "Together these used 2.8 vCPU-hours."]}}